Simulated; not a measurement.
{"formula": "Zr3GeO8", "space_group": "I-42m", "property": "vacancy", "of": {"defect": "O vacancy", "site": ["O", "8i", 0.2132, 0.2132, 0.4113], "charge": 0}, "method": {"name": "r²SCAN supercell, relaxed in a fixed cell", "program": "dft", "known_error": "In 25 pure metals the vacancy's energy was 0.3 eV from the measured one on average and up to 1.1 eV off, and O's in twelve oxides 0.8 eV and up to 1.9; no alloy or metallic compound was checked, and of magnetic compounds only two oxides, whose O vacancies were 0.3 and 0.9 eV too high."}, "notes": ["It is in a supercell of 96 atoms that repeats every 10.0 Å.", "In the compound the chemical potential of O is at most its element's, and wherever it is lower, the vacancy costs less by as much.", "Only the neutral defect was calculated, though in a crystal with a gap a charged one may cost less.", "An element's sites are numbered in the order in which the structure lists them.", "The remaining notes are on the crystal's structure and ground state.", "The gap in r²SCAN is typically 20 to 30% too narrow, by our tests."], "structure": {"cell": {"a": 5.015, "c": 10.493}, "sites": [["Zr", "2a", 0, 0, 0], ["Zr", "4d", 0, 0.5, 0.25], ["Ge", "2b", 0, 0, 0.5], ["O", "8i", 0.1961, 0.1961, 0.1598], ["O", "8i", 0.2132, 0.2132, 0.4113]], "relaxed_in": "r²SCAN", "starting_structure": "a measured one from the Crystallography Open Database"}, "values": {"formation_energy_with_its_atom_put_in_its_element_eV": 4.39, "the_same_with_no_atom_moved_eV": 5.31, "element_as": "O₂ molecules", "change_of_net_moment_muB": 0.0}, "ground_state": {"method": "r²SCAN", "program": "dft", "energy_above_hull_meV_per_atom": 2, "magnetic_order": "none"}, "notes_on_the_results": {"notes": ["Of the sites that DFT relaxed, the cheapest is O2.", "Relaxing moves the nearest atom, Ge, by 0.29 Å inwards.", "The crystal's gap in r²SCAN is 4.60 eV, and the vacancy leaves 2.0 electrons in it, about 1.2 eV above the valence band.", "A learned potential (PET-OMat) gave DFT its first guesses, and found no other low minimum by pushing the atoms around this vacancy. Also relaxed: O1, 2.00 eV higher (its largest move is O's 0.13 Å and its highest filled level lies about 2.8 eV above the valence band)."]}, "run_times": {"this_property": ["The learned potential PET-OMat, relaxations of a supercell with a vacancy (95 atoms, 2 defect positions): 77 s on 16 vCPUs (AMD EPYC).", "r²SCAN relaxation in a fixed cell, 3 runs (9 k-points): from 40 s (96 atoms, 5 steps) to 55 s (95 atoms, 9 steps) on 16 vCPUs (AMD EPYC), summing to 2.5 min.", "r²SCAN single point, 7 runs (95 atoms): from 31 s (9 k-points) to 2.2 min (9 k-points, spin-polarised) on 16 vCPUs, summing to 6.9 min.", "r²SCAN single point, 2 runs (12 atoms): 7 s (128 k-points) and 7 s (72 k-points) on 4 vCPUs (AMD EPYC).", "Together these used 2.9 vCPU-hours.", "Its runs, timed or not, include those on the perfect crystal, but not any shared ones behind its element's energy."]}}